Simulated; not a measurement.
{"formula": "ZrGeTe4", "space_group": "Cmc2_1", "property": "relaxed structure and ground state", "method": {"name": "rev-vdW-DF2", "program": "VASP 6.6.1", "in_general": "The crystal is relaxed with density functional theory in VASP, a plane-wave PAW code, using rev-vdW-DF2, a nonlocal van der Waals functional, with spin. DFT starts from a learned potential's guess (PET-MAD or PET-OMat) where that lies near the starting structure, and from the starting structure too where the guess goes far. A few collinear magnetic orders are tried wherever a moment survives, and the relaxation keeps the starting symmetry unless such an order lowers it. All this is at 0 K, for perfectly ordered crystals, without zero-point energy, spin–orbit coupling or a Hubbard U. VASP gives the energies, forces and stresses, and our own optimiser moves the atoms and the cell, with the stress corrected for the finite cutoff.", "caveats": ["Spin–orbit coupling, which is left out, may narrow or close this gap. In our tests on 257 tellurides, pooled over methods from PBE and r²SCAN to hybrids and G₀W₀, it took 0.2 eV off the gap in the median, and up to 0.6."]}, "values": {"volume_Å3_per_atom": 29.6, "density_g_per_cm3": 6.3, "formation_energy_eV_per_atom": -0.517, "band_gap_eV": 0.19, "least_direct_gap_eV": 0.27, "magnetic_order": "none"}, "structure": {"cell": {"a": 4, "b": 16.063, "c": 11.058}, "sites": [["Zr", "4a", 0, 0.1513, 0], ["Ge", "4a", 0, 0.2718, 0.1895], ["Te", "4a", 0, 0.1177, 0.7268], ["Te", "4a", 0, 0.2211, 0.4254], ["Te", "4a", 0, 0.3994, 0.6887], ["Te", "4a", 0, 0.4843, 0.4692]], "relaxed_in": "rev-vdW-DF2", "starting_structure": "a measured one from the Crystallography Open Database", "before_relaxation": {"space_group": "Cmc2_1", "cell": {"a": 3.979, "b": 15.93, "c": 10.996}, "sites": [["Zr", "4a", 0, 0.1516, 0], ["Ge", "4a", 0, 0.2722, 0.1904], ["Te", "4a", 0, 0.1187, 0.7267], ["Te", "4a", 0, 0.221, 0.4236], ["Te", "4a", 0, 0.4, 0.6875], ["Te", "4a", 0, 0.4846, 0.4709]]}}, "measured": ["Measured at 150 K: a = 3.979 Å, b = 15.930 Å and c = 10.996 Å (Lee et al., Acta Crystallographica E, 2007; COD 2215468). The relaxed volume is 1.9% larger. In the measured cell, the relaxed fractional coordinates put every atom within 0.02 Å of its measured place."], "notes_on_the_results": {"notes": ["Relaxed ZrGeTe₄: space group Cmc2_1, 12 atoms in the primitive cell, 29.60 Å³ per atom, 6.30 g/cm³", "Neighbours: Zr has 1 Ge at 2.85 Å and 7 Te (4 at 2.98, 2 at 3.00 and 1 at 3.07 Å). Ge has 5 Te (2 at 2.71, 1 at 2.73 and 2 at 3.40 Å) and 1 Zr at 2.85 Å [2 more Te at 3.54 Å]. Te1 has 2 Ge at 2.71 Å (95° apart) and 1 Zr at 3.07 Å. Te2 has 1 Ge at 2.73 Å and 2 Zr at 2.98 Å. Te3 has 1 Te at 2.78 Å, 2 Zr at 3.00 Å and 2 Ge at 3.40 Å. Te4 has 1 Te at 2.78 Å and 2 Zr at 2.98 Å. The shortest Zr–Zr distance is 4.00 Å and Ge–Ge 4.00 Å.", "The strongest bonds, judged by their lengths, form layers, and the shortest contact between those is Te–Te at 3.62 Å.", "DFT ends in this structure both from the starting structure and from a learned potential's guess.", "Formation energy: −0.517 eV per atom, from hcp Zr (space group P6_3/mmc), Ge (space group Fd-3m) and trigonal Te (space group P3_121).", "Magnetism: no moments survive from a start with parallel spins.", "Band gap (rev-vdW-DF2): 0.19 eV, indirect, from the zone-boundary point k = (0, 1, 0) to the zone-boundary point k = (0, 0, 0.5). The least direct gap is 0.27 eV, at the zone-boundary point k = (0, 1, 0). Spin–orbit coupling, which is left out, may narrow or close this gap. In our tests on 257 tellurides, pooled over methods from PBE and r²SCAN to hybrids and G₀W₀, it took 0.2 eV off the gap in the median, and up to 0.6. Here k is in the reciprocal axes of the conventional cell."]}, "run_times": {"this_calculation": ["VASP, rev-vdW-DF2 single point, 4 runs (12 atoms): from 63 s to 1.9 min (both of those: 20 k-points, spin-polarised, light settings) on 16 vCPUs, summing to 6.2 min.", "The learned potential PET-OMat, finite-difference Hessian to precondition DFT's relaxation, 3 runs (12 atoms): 8 to 11 s each on 4 vCPUs (AMD EPYC), summing to 30 s.", "VASP, rev-vdW-DF2 relaxation, 3 runs (12 atoms): from 4.3 min (81 k-points, 3 steps) to 18 min (20 k-points, 4 steps) on 16 vCPUs, summing to 30 min.", "VASP, rev-vdW-DF2 single point with band energies (12 atoms, 81 k-points, bands at 119 k-points): 5.7 min on 16 vCPUs (AMD EPYC).", "Together these used 11 vCPU-hours."]}}